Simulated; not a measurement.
{"formula": "Ti3NbIr2", "space_group": "Cmmm", "property": "Mössbauer parameters", "of": {"nucleus": "193Ir"}, "method": {"name": "r²SCAN", "program": "dft", "known_error": "These runs use's own PAW data, which differ from the ground state's."}, "notes": ["Spin–orbit coupling is left out, which can move the gradients at and beside Ir. In our tests it moved some heavy elements' by next to nothing, and Bi's in Bi₂Se₃ by over half."], "values": {"sites": {"Ir": {"isomer_shift_mm_per_s": 1.35, "quadrupole_splitting_mm_per_s": 2.15, "Vzz_1e21_V_per_m2": 14.0, "asymmetry": 0.06, "Vzz_axis": "along c"}}}, "structure": {"cell": {"a": 4.464, "b": 13.468, "c": 3.065}, "sites": [["Ti", "2a", 0, 0, 0], ["Ti", "4i", 0, 0.3316, 0], ["Nb", "2c", 0.5, 0, 0.5], ["Ir", "4j", 0, 0.1685, 0.5]], "relaxed_in": "r²SCAN", "starting_structure": "a calculated one from the Alexandria database"}, "ground_state": {"method": "r²SCAN", "program": "dft", "energy_above_hull_meV_per_atom": null, "magnetic_order": "none"}, "notes_on_the_results": {"notes": ["The parameters are for atoms at rest. Velocities are for the γ ray of 73 keV. The splitting has the sign of eQVzz, for the ground level's tabulated quadrupole moment Q of +751 mb (Stone, IAEA, INDC(NDS)-0833, 2021).", "By Löwdin's projections in the DFT code, Ir's d orbitals hold 7.97 electrons, and dxy + dx²−y² − (dxz + dyz)/2 − dz² is +0.04, with z along the axis of Vzz. These counts move charge from anions to cations, so they compare only between sites with like neighbours, and to about 0.03 electron. A positive imbalance makes Vzz more positive, but uneven p orbitals, which aren't counted, often outweigh it.", "The isomer shift is against Ir metal, from the density at the nucleus by a straight line that is fitted to the measured shifts of 7 sites. So few sites make the known error itself unsure, and five of them are complex ions, which we calculated in salts of our own choice.", "The remaining notes are on the crystal's structure and ground state.", "We don't give the energy above the hull, which is in doubt."]}, "run_times": {"this_property": ["r²SCAN single point with electric field gradients (6 atoms, 4,104 k-points): 76 s on 4 vCPUs (Intel Xeon).", "r²SCAN single point with electric field gradients on a coarser k-mesh as a check (6 atoms, 2,112 k-points): 22 s on 4 vCPUs (Intel Xeon).", "r²SCAN single point (6 atoms, 972 k-points): 30 s on 4 vCPUs (AMD EPYC).", "Together these used 8.5 vCPU-minutes."]}}